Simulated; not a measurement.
{"formula": "Mn2CoInN", "space_group": "P4/mmm", "property": "altermagnetism and spin splitting", "method": {"name": "r²SCAN", "program": "dft", "known_error": "Its classing of a given order agreed with a second analysis for all 137 antiferromagnets in our tests, so it is as sure as the calculated order and structure."}, "notes": ["The remaining notes are on the crystal's structure and ground state.", "r²SCAN can give a metal moments that are too large, or that the real one lacks, and can choose the wrong order.", "r²SCAN's large moments on Mn made several metals' volumes over 5% too large in our tests."], "caution": "The crystal's structure or ground state is in some doubt; see the notes after the results.", "values": {"is_altermagnet": false, "largest_spin_moment_within_a_sphere_μB": 3.04}, "structure": {"cell": {"a": 3.99, "c": 4.022}, "sites": [["Mn", "2e", 0, 0.5, 0.5], ["Co", "1a", 0, 0, 0], ["In", "1c", 0.5, 0.5, 0], ["N", "1b", 0, 0, 0.5]], "relaxed_in": "r²SCAN", "starting_structure": "a calculated one from the Alexandria database"}, "ground_state": {"method": "r²SCAN", "program": "dft", "energy_above_hull_meV_per_atom": 140, "magnetic_order": "antiferromagnetic"}, "notes_on_the_results": {"notes": ["In the calculated order, spins are opposed in half of the Mn–Mn pairs at 2.82 Å and in half of the Co–Mn pairs at 2.83 Å. The real crystal's pattern can be another.", "It isn't an altermagnet, since a translation takes one spin's atoms to the other's, which makes the two spins' bands the same at every k-point. None of the orders that were searched is one.", "The remaining notes are on the crystal's structure and ground state.", "In its magnetic order, a distortion strains the crystal by up to 2.8%, which is averaged out in the structure that is given."]}}